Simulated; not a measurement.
{"title": "Ca in place of Ga, by its depth in GaN(0001)-2×2 with Ga adatoms", "sort": "surface segregation", "process": "epitaxy on GaN from the vapour, or its doping, pretreatment or contamination", "equation": "Ca (deep) + Ga (shallow) → Ca (shallow) + Ga (deep)", "surface": "GaN(0001)-2×2 with Ga adatoms: the face that ends in Ga, with one adatom over a second-layer atom (the T4 site) and one rest atom in each 2×2 unit. It is clean.", "series": [{"series": "surface segregation, as the dopant changes (its sublattice: cation sites; crystal: GaN; face: (0001)-2×2 with metal adatoms; cover: none)", "what_changes": "the dopant", "here": "Ca"}, {"series": "surface segregation, as the crystal changes (dopant: Ca; its sublattice: cation sites; face: (0001)-2×2 with metal adatoms; cover: none)", "what_changes": "the crystal", "here": "GaN"}, {"series": "surface segregation, as the face changes (dopant: Ca; its sublattice: cation sites; crystal: GaN; cover: none)", "what_changes": "the face", "here": "(0001)-2×2 with metal adatoms"}], "method": {"slab": "The slab has 10 atomic layers, and was built at the bulk's r²SCAN+rVV10 lattice constants. Its lowest two layers are held, as is the underside's ending of H on three dangling bonds in four and BF₃ on the fourth. The top's reconstruction and cover were chosen, and weren't tested against others. The dopant was relaxed from the lattice's sites. No other form, such as an interstitial, was searched for. For this record DFT relaxed all but the 45 held atoms of the slab's 144 (CaGa₆₂B₃N₆₀H₉F₉), in a periodic cell of 11.01 by 11.01 Å at 120° (1.05 nm²) that is 27.5 Å high.", "dft": "Plane-wave PAW DFT in our DFT code, with a cutoff of 570 eV (around which the plane waves fade out), a 2×2 mesh of k-points shifted from Γ by 0.5 and 0.5 of a step, Gaussian smearing of 0.02 eV and a dipole correction. Structures were converged on r²SCAN+rVV10's own forces, to 0.03 eV/Å unless a doubt says otherwise, by our optimiser, in which a learned potential only chooses the next point. Each energy is then a single point with a search for lower electronic states, magnetic ones included. The values in HSE06-D3(BJ), rev-vdW-DF2 and RPBE are such single points on r²SCAN+rVV10's structures, and not those methods' own minima or saddles. RPBE has no dispersion term, so can put a state that dispersion binds, as it does a large adsorbed molecule, far too high.", "search": "Each slab was relaxed by DFT from the built lattice, with no search for rebuilt forms, so a lower form may exist.", "warnings": "The optimiser's points go through the program's interface for dynamics, which can warn of a trajectory's energy whenever the search jumps to an unrelated structure. A real change of electronic state at a given structure shows against its single point, and is then listed as a doubt."}, "known_errors": ["This sort of step missed our check against measurements. Against 6 measured segregation enthalpies on Si(001) and Ge(001), r²SCAN+rVV10 was off by 0.29 eV on average (53% of their mean size), and too low in 4. On the same structures the error was 0.30 eV (53%) in HSE06-D3(BJ), 0.26 eV (47%) in rev-vdW-DF2, 0.28 eV (51%) in RPBE. Of 9 differences over 0.3 eV between those cases, r²SCAN+rVV10 had the right sign in 8, and was off by 0.39 eV (72%) on average. The references are all one laboratory's, from growth that may not have reached equilibrium, and no compound was checked.", "On our structures, mostly of non-metals, VASP's single points repeated 133 of r²SCAN+rVV10's barriers to 0.008 eV on average (1% of their mean size), and 159 reaction energies to 0.012 eV (1%). A finer k-mesh moved such values by under 0.01 eV on average (under 1%), and by 0.17 eV at most.", "Segregation energies can depend more on the k-mesh than that average, where the dopant gives a carrier. A dopant can also give its carrier to the surface's own states, and its energy then needn't have levelled off by the deep reference's layer.", "Energies are electronic ones, extrapolated to no smearing, with no zero-point, thermal or entropy terms and no spin–orbit coupling. They hold for this slab and coverage, and the slab's size wasn't varied for this case."], "doubts": ["This thin slab has an unscreened field from the crystal's polarisation, which a thick film lacks. It shifts a charged dopant's energy with depth, so these values aren't a thick film's.", "Some of these results are doubtful; see the notes after them."], "values": [{"quantity": "segregation energy to an adatom's place", "definition": "The neutral slab's energy with the Ca atom there, less that with it in the fifth atomic layer, so it's negative where the shallower site is favoured. There is one Ca atom to 105 Å² of the face, so neither state is the dilute bulk's. Where a layer has several such sites, the lowest counts.", "eV": {"r²SCAN+rVV10": -0.26, "HSE06-D3(BJ)": -0.08, "rev-vdW-DF2": -0.27, "RPBE": -0.4}, "agreement": "The slab's 3 methods with dispersion agree on the sign, and span 0.19 eV, or 73% of r²SCAN+rVV10's value. RPBE, without dispersion, has the same sign as r²SCAN+rVV10."}, {"quantity": "segregation energy to the top atomic layer (a site that bears an adatom)", "definition": "As for the value before, at this site.", "eV": {"r²SCAN+rVV10": -1.41, "HSE06-D3(BJ)": -1.21, "rev-vdW-DF2": -1.38, "RPBE": -1.38}, "agreement": "The slab's 3 methods with dispersion agree on the sign, and span 0.20 eV, or 14% of r²SCAN+rVV10's value. RPBE, without dispersion, has the same sign as r²SCAN+rVV10."}, {"quantity": "segregation energy to the top atomic layer (a threefold site)", "definition": "As for the value before, at this site.", "eV": {"r²SCAN+rVV10": -2.04, "HSE06-D3(BJ)": -1.88, "rev-vdW-DF2": -1.85, "RPBE": -1.89}, "agreement": "The slab's 3 methods with dispersion agree on the sign, and span 0.19 eV, or 9% of r²SCAN+rVV10's value. RPBE, without dispersion, has the same sign as r²SCAN+rVV10."}, {"quantity": "segregation energy to the third atomic layer", "definition": "As for the value before, at this site.", "eV": {"r²SCAN+rVV10": -0.02, "HSE06-D3(BJ)": 0.06, "rev-vdW-DF2": -0.14, "RPBE": -0.19}, "agreement": "The slab's 3 methods with dispersion disagree on the sign, and span 0.20 eV."}], "states": {"about": "All of these are r²SCAN+rVV10's, unless a key names another method. An atom's number is its place in the cell, and a bonded neighbour is any atom within about 1.3 times the sum of the covalent radii, which at a saddle can be a mere contact. Atoms' moments are Hirshfeld's. A slab's gap and edges are those of the whole thin slab at its k-points, surface states and underside included, so they aren't the material's own. Those points omit Γ, so they can overstate even the slab's gap, and serve only to compare states. The dipole is the whole cell's, and is positive where its positive end is on top.", "each": [{"state": "Ca in an adatom's place", "formula": "CaGa₆₂B₃N₆₀H₉F₉", "forms_relaxed_by_dft": 1, "bonded_neighbours_Å": {"Ca143": "Ga4 2.88, Ga1 2.89, Ga6 3.15"}, "bader_charges_e": {"Ca143": 1.26}, "moments_muB": {"cell": 1.0, "Ga6": 0.39, "Ca143": 0.21}, "gap_eV": {"r²SCAN+rVV10": 0.84, "HSE06-D3(BJ)": 1.22}, "band_edges_from_the_vacuum_eV": {"r²SCAN+rVV10": {"highest_filled": -3.34, "lowest_empty": -2.5}, "HSE06-D3(BJ)": {"highest_filled": -3.46, "lowest_empty": -2.24}}, "dipole_e_Å": 1.87, "positions_Å": "Ga1 3.65 0.02 19.27; Ga4 6.41 1.61 19.27; Ga6 3.70 3.13 19.01; Ca143 4.63 1.51 21.54"}, {"state": "Ca in the top atomic layer (a site that bears an adatom)", "formula": "CaGa₆₂B₃N₆₀H₉F₉", "forms_relaxed_by_dft": 1, "bonded_neighbours_Å": {"Ca6": "N17 2.28, N20 2.28, N16 2.30, Ga143 3.44"}, "bader_charges_e": {"Ca6": 1.49}, "moments_muB": {"cell": 1.0, "Ga143": 0.33, "Ga12": 0.24}, "gap_eV": {"r²SCAN+rVV10": 0.86, "HSE06-D3(BJ)": 1.21}, "band_edges_from_the_vacuum_eV": {"r²SCAN+rVV10": {"highest_filled": -4.44, "lowest_empty": -3.59}, "HSE06-D3(BJ)": {"highest_filled": -4.48, "lowest_empty": -3.27}}, "dipole_e_Å": 1.37, "positions_Å": "Ca6 3.68 3.15 19.63; N16 4.64 1.50 18.35; N17 1.76 3.19 18.40; N20 4.61 4.83 18.40; Ga143 5.29 0.37 20.85"}, {"state": "Ca in the top atomic layer (a threefold site)", "formula": "CaGa₆₂B₃N₆₀H₉F₉", "forms_relaxed_by_dft": 1, "bonded_neighbours_Å": {"Ca3": "N15 2.31, N13 2.34, N17 2.35"}, "bader_charges_e": {"Ca3": 1.51}, "moments_muB": {"cell": 1.0, "Ga143": 0.33, "Ga6": 0.21, "Ga1": 0.16}, "gap_eV": {"r²SCAN+rVV10": 0.6, "HSE06-D3(BJ)": 1.02}, "band_edges_from_the_vacuum_eV": {"r²SCAN+rVV10": {"highest_filled": -4.59, "lowest_empty": -3.99}, "HSE06-D3(BJ)": {"highest_filled": -4.67, "lowest_empty": -3.65}}, "dipole_e_Å": 1.31, "positions_Å": "Ca3 0.85 1.59 19.70; N13 1.85 -0.07 18.38; N15 -1.04 1.59 18.37; N17 1.85 3.25 18.39"}, {"state": "Ca in the third atomic layer", "formula": "CaGa₆₂B₃N₆₀H₉F₉", "forms_relaxed_by_dft": 2, "bonded_neighbours_Å": {"Ca29": "N43 2.21, N42 2.23, N39 2.24, N17 2.37"}, "bader_charges_e": {"Ca29": 1.45}, "moments_muB": {"cell": 1.0, "Ga143": 0.32, "Ga6": 0.23, "Ga4": 0.11}, "gap_eV": {"r²SCAN+rVV10": 0.64, "HSE06-D3(BJ)": 1.06}, "band_edges_from_the_vacuum_eV": {"r²SCAN+rVV10": {"highest_filled": -4.69, "lowest_empty": -4.05}, "HSE06-D3(BJ)": {"highest_filled": -4.77, "lowest_empty": -3.71}}, "dipole_e_Å": 1.37, "positions_Å": "N17 1.85 3.12 19.01; Ca29 1.81 3.27 16.64; N39 0.83 1.45 15.76; N42 3.84 3.17 15.71; N43 0.80 4.97 15.66"}, {"state": "Ca in the fifth atomic layer", "formula": "CaGa₆₂B₃N₆₀H₉F₉", "forms_relaxed_by_dft": 2, "bonded_neighbours_Å": {"Ca51": "N63 2.22, N65 2.22, N61 2.23, N39 2.34"}, "bader_charges_e": {"Ca51": 1.45}, "moments_muB": {"cell": 1.0, "Ga143": 0.32, "Ga4": 0.26}, "gap_eV": {"r²SCAN+rVV10": 0.6, "HSE06-D3(BJ)": 1.03}, "band_edges_from_the_vacuum_eV": {"r²SCAN+rVV10": {"highest_filled": -4.74, "lowest_empty": -4.14}, "HSE06-D3(BJ)": {"highest_filled": -4.82, "lowest_empty": -3.79}}, "dipole_e_Å": 1.48, "positions_Å": "N39 0.92 1.59 16.37; Ca51 0.92 1.59 14.03; N61 1.93 -0.16 13.10; N63 -1.11 1.59 13.11; N65 1.93 3.34 13.11"}]}, "notes_on_the_results": {"doubts": ["As DFT relaxed the state “Ca in the top atomic layer (a site that bears an adatom)”, Ga12–Ga143 formed.", "As DFT relaxed the state “Ca in the fifth atomic layer”, Ga3–N39 formed.", "The slab is bonded otherwise in the state “Ca in an adatom's place” than in “Ca in the fifth atomic layer” (Ga3–N39 parted), so the energy between them includes that rebuilding.", "The slab is bonded otherwise in the state “Ca in the top atomic layer (a site that bears an adatom)” than in “Ca in the fifth atomic layer” (Ga12–Ga143 formed, and Ga3–N39 parted), so the energy between them includes that rebuilding.", "The slab is bonded otherwise in the state “Ca in the top atomic layer (a threefold site)” than in “Ca in the fifth atomic layer” (Ca3–N39 parted), so the energy between them includes that rebuilding.", "The slab is bonded otherwise in the state “Ca in the third atomic layer” than in “Ca in the fifth atomic layer” (Ga3–N39 parted), so the energy between them includes that rebuilding.", "In the state “Ca in an adatom's place”, N16–Ca143 has opened to 3.21 Å, so the dopant doesn't have all of that site's bonds.", "In the deep reference the dopant's carrier lies mostly on atoms of the surface. So that is no neutral dopant in the bulk, and each value depends on the reference's depth, through the two charges' attraction."]}, "run_times": ["r²SCAN+rVV10 relaxation in our DFT code, with the learned potential PET-MAD choosing the steps, 7 runs (144 atoms): 963 to 2,981 s each on 16 vCPUs (AMD EPYC, Intel Xeon).", "r²SCAN+rVV10 single point in our DFT code, with a search for lower electronic states, 7 runs (144 atoms): 244 to 1,192 s each on 16 vCPUs (AMD EPYC, AMD EPYC 9755, Intel Xeon).", "rev-vdW-DF2 single point in our DFT code, with a search for lower electronic states, 5 runs (144 atoms): 284 to 965 s each on 16 vCPUs (AMD EPYC, Intel Xeon).", "RPBE single point in our DFT code, with a search for lower electronic states, 5 runs (144 atoms): 259 to 510 s each on 16 vCPUs (AMD EPYC 9755, Intel Xeon).", "HSE06-D3(BJ) single point in our DFT code, with a search for lower electronic states, 5 runs (144 atoms): 30 to 36 s each on one H100."]}